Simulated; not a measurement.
{"series": "Core levels after a step on several surfaces: first AlMe₃ monomer binds at X–H and loses Me as CH₄; and in this step N₂H₄ replaces the grafted group's Me with NHNH₂, releasing CH₄", "what_changes": "the surface", "about": "These values are gathered from the members' own records, and the series may have further members that aren't given here. A pair of members is compared in the methods that have both. The methods disagree on it if two put it in opposite orders, each by more than any stated margin, and it's otherwise too close to tell if one is within that margin. Signs are counted likewise. A percentage is null where the mean size is within the margin. Agreement between methods doesn't show that they're right.", "quantities": [{"quantity": "Al 2p3/2 binding energy from the clean face's vacuum level, in eV", "methods_and_checks": ["Plane-wave PAW DFT in VASP 6.6.1, as the difference of total energies with and without a core hole, corrected on a surface for the hole's periodic images. Each functional takes the same structure, which r²SCAN+rVV10 in our DFT code relaxed, mostly from a learned potential's proposal. Each element's binding energies are tied to one measured line, so the functionals' agreement on their size shows little, and it's their changes between members that test them. The runs have a frozen core, and on our test molecules r²SCAN's 2p shifts of Al, Si, P and S were on average 6 to 7% larger than all-electron PySCF's, by up to 0.6 eV, and some metals' were off by as large a share or more. A small shift whose initial- and final-state parts nearly cancel can be off by a larger one. A member with unlike atoms of an element gives the sort that its note names. Unless the quantity names an element, that atom can be of another element from one member to the next, as the one that binds comes first. Outside metals each face has its own zero, its vacuum level, so a change of binding energy between faces includes that of their potentials, and spectra wouldn't show it as it stands. Members can differ in their site and coverage, and their own records have the known errors."], "members": [{"member": "AlN(10-10), with one NH₂ on each top Al and one H on each top N", "note": "2p3/2 of Al in CH6AlN2, bonded to N and C, and to 2 N of the surface; its sort is unchecked against measurements", "r²SCAN": 77.3, "HSE06": 77.24, "PBEsol": 77.12}, {"member": "α-cristobalite SiO₂(101) with 4.9 single silanols per nm²", "note": "2p3/2 of Al in CH6AlN2, bonded to N and C, and to 2 O of the surface; its own record has a doubt; its sort is unchecked against measurements", "r²SCAN": 79.6, "HSE06": 79.57, "PBEsol": 79.45}], "agreement": {"margin": 0.1, "all methods": {"on_each_member's_sign": {"agree": 2, "disagree": 0}, "on_each_pair's_order": {"agree": 1, "disagree": 0}}, "HSE06 against r²SCAN": {"on_each_member's_sign": {"agree": 2, "disagree": 0}, "on_each_pair's_order": {"agree": 1, "disagree": 0}, "mean_difference": -0.045, "mean_absolute_difference_as_percent_of_the_mean_size": 0.1, "mean_absolute_difference_in_changes_between_members_as_percent_of_their_mean_size": 1.3}, "PBEsol against r²SCAN": {"on_each_member's_sign": {"agree": 2, "disagree": 0}, "on_each_pair's_order": {"agree": 1, "disagree": 0}, "mean_difference": -0.165, "mean_absolute_difference_as_percent_of_the_mean_size": 0.2, "mean_absolute_difference_in_changes_between_members_as_percent_of_their_mean_size": 1.3}}}, {"quantity": "N 1s binding energy from the clean face's vacuum level, in eV", "methods_and_checks": ["Plane-wave PAW DFT in VASP 6.6.1, as the difference of total energies with and without a core hole, corrected on a surface for the hole's periodic images. Each functional takes the same structure, which r²SCAN+rVV10 in our DFT code relaxed, mostly from a learned potential's proposal. Each element's binding energies are tied to one measured line, so the functionals' agreement on their size shows little, and it's their changes between members that test them. The runs have a frozen core, and on our test molecules r²SCAN's 2p shifts of Al, Si, P and S were on average 6 to 7% larger than all-electron PySCF's, by up to 0.6 eV, and some metals' were off by as large a share or more. A small shift whose initial- and final-state parts nearly cancel can be off by a larger one. A member with unlike atoms of an element gives the sort that its note names. Unless the quantity names an element, that atom can be of another element from one member to the next, as the one that binds comes first. Outside metals each face has its own zero, its vacuum level, so a change of binding energy between faces includes that of their potentials, and spectra wouldn't show it as it stands. Members can differ in their site and coverage, and their own records have the known errors."], "members": [{"member": "AlN(10-10), with one NH₂ on each top Al and one H on each top N", "note": "1s of N in CH6AlN2, bonded to H, N and Al; its sort is unchecked against measurements", "r²SCAN": 402.32, "HSE06": 402.35, "PBEsol": 402.39}, {"member": "α-cristobalite SiO₂(101) with 4.9 single silanols per nm²", "note": "1s of N in CH6AlN2, bonded to 2 H and N, and to Si of the surface; its own record has a doubt; its sort is unchecked against measurements", "r²SCAN": 407.13, "HSE06": 407.18, "PBEsol": 407.14}], "agreement": {"margin": 0.1, "all methods": {"on_each_member's_sign": {"agree": 2, "disagree": 0}, "on_each_pair's_order": {"agree": 1, "disagree": 0}}, "HSE06 against r²SCAN": {"on_each_member's_sign": {"agree": 2, "disagree": 0}, "on_each_pair's_order": {"agree": 1, "disagree": 0}, "mean_difference": 0.04, "mean_absolute_difference_as_percent_of_the_mean_size": 0.0, "mean_absolute_difference_in_changes_between_members_as_percent_of_their_mean_size": 0.4}, "PBEsol against r²SCAN": {"on_each_member's_sign": {"agree": 2, "disagree": 0}, "on_each_pair's_order": {"agree": 1, "disagree": 0}, "mean_difference": 0.04, "mean_absolute_difference_as_percent_of_the_mean_size": 0.0, "mean_absolute_difference_in_changes_between_members_as_percent_of_their_mean_size": 1.2}}}, {"quantity": "C 1s binding energy from the clean face's vacuum level, in eV", "methods_and_checks": ["Plane-wave PAW DFT in VASP 6.6.1, as the difference of total energies with and without a core hole, corrected on a surface for the hole's periodic images. Each functional takes the same structure, which r²SCAN+rVV10 in our DFT code relaxed, mostly from a learned potential's proposal. Each element's binding energies are tied to one measured line, so the functionals' agreement on their size shows little, and it's their changes between members that test them. The runs have a frozen core, and on our test molecules r²SCAN's 2p shifts of Al, Si, P and S were on average 6 to 7% larger than all-electron PySCF's, by up to 0.6 eV, and some metals' were off by as large a share or more. A small shift whose initial- and final-state parts nearly cancel can be off by a larger one. A member with unlike atoms of an element gives the sort that its note names. Unless the quantity names an element, that atom can be of another element from one member to the next, as the one that binds comes first. Outside metals each face has its own zero, its vacuum level, so a change of binding energy between faces includes that of their potentials, and spectra wouldn't show it as it stands. Members can differ in their site and coverage, and their own records have the known errors."], "members": [{"member": "AlN(10-10), with one NH₂ on each top Al and one H on each top N", "note": "1s of C in CH6AlN2, bonded to 3 H and Al; its sort is unchecked against measurements", "r²SCAN": 287.83, "HSE06": 287.87, "PBEsol": 287.87}, {"member": "α-cristobalite SiO₂(101) with 4.9 single silanols per nm²", "note": "1s of C in CH6AlN2, bonded to 3 H and Al; its own record has a doubt; its sort is unchecked against measurements", "r²SCAN": 289.32, "HSE06": 289.38, "PBEsol": 289.41}], "agreement": {"margin": 0.1, "all methods": {"on_each_member's_sign": {"agree": 2, "disagree": 0}, "on_each_pair's_order": {"agree": 1, "disagree": 0}}, "HSE06 against r²SCAN": {"on_each_member's_sign": {"agree": 2, "disagree": 0}, "on_each_pair's_order": {"agree": 1, "disagree": 0}, "mean_difference": 0.05, "mean_absolute_difference_as_percent_of_the_mean_size": 0.0, "mean_absolute_difference_in_changes_between_members_as_percent_of_their_mean_size": 1.3}, "PBEsol against r²SCAN": {"on_each_member's_sign": {"agree": 2, "disagree": 0}, "on_each_pair's_order": {"agree": 1, "disagree": 0}, "mean_difference": 0.065, "mean_absolute_difference_as_percent_of_the_mean_size": 0.0, "mean_absolute_difference_in_changes_between_members_as_percent_of_their_mean_size": 3.4}}}, {"quantity": "shift from the substrate's own line, of a surface atom that the species has changed, in eV", "methods_and_checks": ["Plane-wave PAW DFT in VASP 6.6.1, as the difference of total energies with and without a core hole, corrected on a surface for the hole's periodic images. Each functional takes the same structure, which r²SCAN+rVV10 in our DFT code relaxed, mostly from a learned potential's proposal. Each element's binding energies are tied to one measured line, so the functionals' agreement on their size shows little, and it's their changes between members that test them. The runs have a frozen core, and on our test molecules r²SCAN's 2p shifts of Al, Si, P and S were on average 6 to 7% larger than all-electron PySCF's, by up to 0.6 eV, and some metals' were off by as large a share or more. A small shift whose initial- and final-state parts nearly cancel can be off by a larger one. A member with unlike atoms of an element gives the sort that its note names. Unless the quantity names an element, that atom can be of another element from one member to the next, as the one that binds comes first. Outside metals each face has its own zero, its vacuum level, so a change of binding energy between faces includes that of their potentials, and spectra wouldn't show it as it stands. Members can differ in their site and coverage, and their own records have the known errors."], "members": [{"member": "AlN(10-10), with one NH₂ on each top Al and one H on each top N", "note": "1s of surface N bonded to 3 Al, and to Al of the species; its sort is unchecked against measurements", "r²SCAN": 0.06, "HSE06": 0.07, "PBEsol": 0.06}, {"member": "α-cristobalite SiO₂(101) with 4.9 single silanols per nm²", "note": "1s of surface O bonded to Si, and to Al of the species; its own record has a doubt; its sort is unchecked against measurements", "r²SCAN": -1.13, "HSE06": -1.15, "PBEsol": -1.09}], "agreement": {"margin": 0.1, "all methods": {"on_each_member's_sign": {"agree": 1, "disagree": 0, "too_close_to_tell": 1}, "on_each_pair's_order": {"agree": 1, "disagree": 0}}, "HSE06 against r²SCAN": {"on_each_member's_sign": {"agree": 1, "disagree": 0, "too_close_to_tell": 1}, "on_each_pair's_order": {"agree": 1, "disagree": 0}, "mean_difference": -0.005, "mean_absolute_difference_as_percent_of_the_mean_size": 2.5, "mean_absolute_difference_in_changes_between_members_as_percent_of_their_mean_size": 2.5}, "PBEsol against r²SCAN": {"on_each_member's_sign": {"agree": 1, "disagree": 0, "too_close_to_tell": 1}, "on_each_pair's_order": {"agree": 1, "disagree": 0}, "mean_difference": 0.02, "mean_absolute_difference_as_percent_of_the_mean_size": 3.4, "mean_absolute_difference_in_changes_between_members_as_percent_of_their_mean_size": 3.4}}}]}